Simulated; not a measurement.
{"formula": "DyRe2", "space_group": "P6_3/mmc", "property": "Bader charges", "method": {"name": "r²SCAN, with Bader's analysis of the density", "program": "our DFT code", "known_error": "In our tests on ten compounds of lanthanides with 4f in the core, our DFT code's charge on the lanthanide was 0.03 to 0.08 e higher than VASP's, and no other element's differed by more."}, "notes": ["A Bader charge is not an oxidation state: in a salt it's usually smaller, and in an alloy it also counts how the atoms share the space.", "Our own script averages the atoms' charges, and gives any maximum of the density on a bond between two like atoms of a non-metal or metalloid to those atoms.", "Electrons between the atoms, as in an electride, count as an atom's unless the density has a maximum there.", "The values leave out spin–orbit coupling.", "The remaining notes are on the crystal's structure and ground state.", "Dy is calculated as trivalent, with its 4f electrons held in the core, so their moment and levels are left out. Its PAW file is pslibrary's, regenerated with an added f projector that was set by agreement with VASP.", "The ground state's values with spin–orbit coupling are our DFT code's without it, plus the changes that VASP finds in r²SCAN, since our DFT code can't add it with our PAW files that hold 4f electrons in the core."], "values": {"mean_charges_e": {"Dy": 1.49, "Re": -0.74}, "mean_basin_volumes_Å3": {"Dy": 15.0, "Re": 20.2}}, "structure": {"cell": {"a": 5.394, "c": 8.793}, "sites": [["Dy", "4f", "1/3", "2/3", 0.0617], ["Re", "2a", 0, 0, 0], ["Re", "6h", 0.8293, 0.6586, 0.25]], "relaxed_in": "r²SCAN", "starting_structure": "a calculated one from the Materials Project"}, "ground_state": {"method": "r²SCAN", "program": "our DFT code", "energy_above_hull_meV_per_atom": 0, "magnetic_order_without_4f_moments": "none"}, "run_times": {"this_property": ["Our DFT code, r²SCAN single point with Bader charges (12 atoms, 486 k-points): 43 s on 4 vCPUs (AMD EPYC)."]}}